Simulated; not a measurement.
{"formula": "ZrTiSnC", "space_group": "P6_3mc", "property": "band gap", "method": {"name": "HSE06, without phonons or spin–orbit coupling", "program": "dft", "known_error": "In our tests HSE06 closed several narrow gaps, of up to 0.3 eV, and an optical one of 0.75 eV. A zero can also be false where the real crystal has a lower symmetry."}, "values": {"band_gap_eV": 0.0, "band_gap_with_spin_orbit_eV": null}, "structure": {"cell": {"a": 3.27, "c": 14.239}, "sites": [["Zr", "2b", "1/3", "2/3", 0], ["Ti", "2b", "1/3", "2/3", 0.3339], ["Sn", "2b", "1/3", "2/3", 0.6733], ["C", "2a", 0, 0, 0.4083]], "relaxed_in": "r²SCAN", "starting_structure": "a calculated one from the Open Quantum Materials Database"}, "ground_state": {"method": "r²SCAN", "program": "dft", "energy_above_hull_meV_per_atom": 31, "band_gap_eV": 0.0, "band_gap_with_spin_orbit_eV": 0.0, "magnetic_order": "none"}, "notes_on_the_results": {"notes": ["HSE06 with spin–orbit coupling wasn't run, since so plain a metal would have no gap with it either."]}, "run_times": {"this_property": ["HSE06 single point with band energies (8 atoms, 128 k-points, bands at 7 k-points): 34 s on 16 vCPUs (AMD EPYC)."]}}